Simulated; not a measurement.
{"formula": "C10H26O6P2Sn", "space_group": "P-1", "property": "Seebeck coefficient against doping and temperature", "of": {"carriers": "holes"}, "method": {"name": "Boltzmann equation at a constant relaxation time, on HSE06's bands with spin–orbit coupling, as our own script fitted them to its levels and r²SCAN's", "program": "The DFT code and BoltzTraP2 26.3.1", "known_error": "In our only tests with gaps over 1 eV in r²SCAN, on three oxides and TiCoSb, whose gaps reach 2.2 eV, it fell short of all 14 measured coefficients, typically by a third."}, "notes": ["BoltzTraP2 interpolated the bands from 200 k-points that symmetry leaves distinct, and misses further points near the edges by about 1 meV.", "Each mass is that of one parabolic band with as many holes and the same conductivity or Seebeck coefficient.", "The values without an axis are for grains of all orientations side by side. In so low a symmetry the axes are the conductivity's principal ones, which are found anew at each doping and temperature.", "While one sign of carrier conducts, the coefficient depends on how the relaxation time changes with energy, and not on its length. The second set of values has scattering in proportion to the density of states, which in doped crystals missed measurements by more, nearly always falling short, and sometimes had the wrong sign.", "The highest power factor is sought among the dopings of 10¹⁷ to 10²¹ per cm³ that give the coefficient the carriers' own sign, and leave the Fermi level within 0.5 eV of the gap.", "Doping only moves the Fermi level in the static crystal's bands, which is crude at 10²¹ per cm³. Phonon drag and polarons are left out, and whether the crystal can be so doped or so heated isn't calculated.", "The remaining notes are on the crystal's structure and ground state.", "The gap in r²SCAN+rVV10 is typically 20 to 30% too narrow, by our tests."], "caution": "Some of these results are doubtful; see the notes after them.", "structure": {"cell": {"a": 5.099, "b": 7.532, "c": 11.158, "alpha": 85.82, "beta": 81.85, "gamma": 72.85}, "sites": [["Sn", "1a", 0, 0, 0], ["H", "2i", 0.0643, 0.287, 0.8661], ["H", "2i", 0.0689, 0.3851, 0.6545], ["H", "2i", 0.1474, 0.7504, 0.4943], ["H", "2i", 0.1542, 0.8665, 0.2731], ["H", "2i", 0.1652, 0.9663, 0.6951], ["H", "2i", 0.1333, 0.3265, 0.4344], ["H", "2i", 0.1768, 0.088, 0.4644], ["H", "2i", 0.1887, 0.4576, 0.0462], ["H", "2i", 0.2399, 0.619, 0.7741], ["H", "2i", 0.3722, 0.1031, 0.8416], ["H", "2i", 0.3841, 0.2146, 0.6171], ["H", "2i", 0.5101, 0.5071, 0.6608], ["H", "2i", 0.4891, 0.5809, 0.1865], ["C", "2i", 0.0696, 0.1106, 0.7215], ["C", "2i", 0.0764, 0.226, 0.5005], ["C", "2i", 0.1475, 0.1402, 0.8435], ["C", "2i", 0.1588, 0.242, 0.6242], ["C", "2i", 0.4594, 0.5446, 0.7555], ["P", "2i", 0.3473, 0.2892, 0.094], ["O", "2i", 0.1869, 0.1488, 0.1113], ["O", "2i", 0.3778, 0.7588, 0.9855], ["O", "2i", 0.377, 0.3349, 0.2269]], "relaxed_in": "r²SCAN+rVV10", "starting_structure": "a measured one from the Crystallography Open Database"}, "values": {"net_doping_per_cm3": [1e+18, 1e+19, 1e+20, 1e+21], "seebeck_coefficient_microvolt_per_K": {"300 K": [673, 475, 278, 100], "600 K": [740, 542, 344, 145], "900 K": [763, 565, 366, 163]}, "seebeck_coefficient_with_scattering_by_density_of_states_microvolt_per_K": {"300 K": [626, 427, 229, 35], "600 K": [699, 500, 302, 102], "900 K": [733, 534, 335, 133]}, "seebeck_coefficient_by_axis_microvolt_per_K": {"best conducting": {"300 K": [667, 468, 272, 91], "600 K": [733, 535, 336, 137], "900 K": [757, 558, 360, 156]}, "second": {"300 K": [676, 478, 282, 107], "600 K": [750, 552, 354, 158], "900 K": [773, 574, 376, 174]}, "third": {"300 K": [773, 574, 375, 165], "600 K": [787, 589, 390, 183], "900 K": [791, 593, 394, 187]}}, "conductivity_over_relaxation_time_1e18_per_ohm_m_s": {"300 K": [0.0049, 0.049, 0.47, 3.3], "600 K": [0.0024, 0.024, 0.23, 1.9], "900 K": [0.0015, 0.015, 0.15, 1.2]}, "conductivity_over_relaxation_time_by_axis_1e18_per_ohm_m_s": {"best conducting": {"300 K": [0.011, 0.11, 1.1, 7.1], "600 K": [0.0051, 0.051, 0.5, 3.9], "900 K": [0.0031, 0.031, 0.3, 2.5]}, "second": {"300 K": [0.0029, 0.029, 0.28, 2.0], "600 K": [0.0015, 0.015, 0.15, 1.2], "900 K": [0.00098, 0.0098, 0.096, 0.84]}, "third": {"300 K": [0.00058, 0.0058, 0.06, 0.69], "600 K": [0.00049, 0.0049, 0.049, 0.46], "900 K": [0.00037, 0.0037, 0.036, 0.33]}}, "fermi_level_below_the_valence_band_top_eV": {"300 K": [-0.15, -0.09, -0.03, 0.04], "600 K": [-0.37, -0.25, -0.13, 0.0], "900 K": [-0.6, -0.42, -0.24, -0.05]}, "conductivity_mass_in_electron_masses": {"300 K": [5.7, 5.7, 6.0, 8.6], "600 K": [12, 12, 12, 15], "900 K": [19, 19, 19, 23]}, "seebeck_mass_in_electron_masses": {"300 K": [4.0, 4.0, 4.0, 3.6], "600 K": [3.4, 3.4, 3.3, 2.9], "900 K": [2.7, 2.7, 2.7, 2.3]}, "highest_power_factor_over_relaxation_time_1e10_W_per_m_K2_s": {"300 K": 4.6, "600 K": 4.4, "900 K": 3.5}, "doping_at_that_power_factor_per_cm3": {"300 K": 3e+20, "600 K": 5e+20, "900 K": 7e+20}, "seebeck_coefficient_at_that_power_factor_microvolt_per_K": {"300 K": 184, "600 K": 199, "900 K": 201}, "gap_of_these_bands_eV": 6.87}, "ground_state": {"method": "r²SCAN+rVV10", "program": "dft", "energy_above_hull_meV_per_atom": 101, "magnetic_order": "none"}, "notes_on_the_results": {"notes": ["The holes are so heavy that they may hop rather than move in bands, which the calculation assumes.", "The bands are r²SCAN's, corrected by a fit to HSE06's own levels at 37 k-points. Near the edges the fit misses a point that is left out of it by about 6 meV, on average.", "The bands have a gap of 6.87 eV, against a gap of 5.95 eV in r²SCAN with spin–orbit coupling.", "Within 0.3 eV of their top, the valence bands have maxima at the zone-boundary point k = (0, 0.5, 0.5) (one valley) and at the zone-boundary point k = (0, 0.5, 0.5) (one valley, 0.10 eV lower). Here k is in the reciprocal axes of the conventional cell. Near the conduction band's bottom the fit misses one of HSE06's own levels by 26 meV. Valleys with a barrier of under 15 meV between them count as one."]}, "run_times": {"this_property": ["r²SCAN single point, 2 runs (45 atoms): 6 s (24 k-points) and 43 s (112 k-points) on 16 vCPUs.", "r²SCAN single point with band energies, 2 runs (45 atoms, 24 k-points): 8 s (bands at 23 k-points) and 15 s (bands at 107 k-points) on 16 vCPUs (AMD EPYC).", "r²SCAN+SOC single point with band energies, 6 runs (45 atoms, 24 k-points): from 16 s (bands at 7 k-points) to 61 s (bands at 58 k-points) on 16 vCPUs (AMD EPYC), summing to 3.9 min.", "Gaussian-process model of a hybrid's correction to the bands, 3 runs: 1 s each on 4 vCPUs (Intel Xeon), summing to 3 s.", "HSE06+SOC single point with band energies, 2 runs (45 atoms, 12 k-points, light settings): 1.9 min (bands at 12 k-points) and 2.4 min (bands at 18 k-points) on 16 vCPUs (AMD EPYC).", "BoltzTraP2, band interpolation and Boltzmann transport (45 atoms, 9 bands, 200 irreducible k-points): 5 s on 4 vCPUs (Intel Xeon).", "BoltzTraP2, band interpolation and search for valleys (45 atoms, 9 bands, 200 irreducible k-points): 3 s on 4 vCPUs (Intel Xeon).", "Together these used 2.5 vCPU-hours."]}}